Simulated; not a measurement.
{"formula": "Zr5Co2", "space_group": "C2/c", "property": "optical response and colour of a metal", "method": {"name": "r²SCAN", "program": "dft", "known_error": "In our tests on 21 metals, its reflectance near 633 nm missed the measured one by 4 percentage points in the median, but by 19 to 28 in copper, TiN and AuAl₂, and in an earlier test by 38 in VN."}, "notes": ["The spectrum is that of independent particles, without local fields or spin–orbit coupling. The free electrons' damping isn't calculated, but taken as 0.1 eV. The transitions between bands are smeared by 0.1 eV, and their lifetimes, which would smooth peaks and dips, are left out.", "A reflectance is a flat surface's at normal incidence, and the colour is that of its mirror reflection in daylight. They and ε are means over polarisations. The film is free-standing and has that mean ε, and the sunlight is AM1.5G. The sphere is far smaller than the wavelength, and a value for a range is a mean over photon energy.", "The lowest plasmon is taken as the first energy at which ε₁ rises through zero with an ε₂ under 2, or under 5 if that zero is sharp. The strongest peak of energy loss can lie far higher. Over 8 eV ε₁ often grazes zero, so the plasmon can be many eV wide, and another zero could have counted. Its energy hasn't been tested against measurement.", "The remaining notes are on the crystal's structure and ground state.", "r²SCAN puts the magnetic metals Cr, Fe and Co too low in energy beside many of their compounds, so one that has been made can seem unstable, most of all where that element is among its competing phases."], "structure": {"cell": {"a": 15.144, "b": 5.86, "c": 6.254, "beta": 95.36}, "sites": [["Zr", "4e", 0, 0.0673, 0.25], ["Zr", "8f", 0.0949, 0.3945, 0.9232], ["Zr", "8f", 0.217, 0.0686, 0.3094], ["Co", "8f", 0.1091, 0.1995, 0.5703]], "relaxed_in": "r²SCAN", "starting_structure": "a calculated one from the Alexandria database"}, "values": {"unscreened_plasma_energy_of_free_electrons_eV": 1.76, "least_unscreened_plasma_energy_over_polarisations_eV": 1.5, "polarisation_of_plasmon_and_onset": "in the direction in which the crystal conducts best", "lowest_plasmon_eV": 16.45, "interband_onset_eV": null, "reflectance_percent": {"450 nm": 54, "550 nm": 56, "633 nm": 57, "650 nm": 57}, "permittivity_at_633_nm": {"ε1": 1.0, "ε2": 26}, "interband_ε2": {"0.5 eV": 80, "0.75 eV": 54, "1 eV": 45, "1.25 eV": 38, "1.5 eV": 31, "2 eV": 25, "3 eV": 17, "5 eV": 9.5}, "colour_CIELAB": {"L*": 80, "a*": 0, "b*": 2, "C*": 2}, "sunlight_absorbed_by_an_opaque_piece_percent": 41, "daylight_through_a_10_nm_film_percent": 19, "width_of_hyperbolic_range_eV": 0.0, "absorption_of_a_small_sphere_in_water_um2_per_um3": {"400 to 700 nm": 13, "700 to 1350 nm": 4.2}, "mean_interband_ε2_from_800_to_2500_nm": 46}, "ground_state": {"method": "r²SCAN", "program": "dft", "energy_above_hull_meV_per_atom": 54, "magnetic_order": "none"}, "notes_on_the_results": {"notes": ["The free electrons' plasma energy is 1.76 eV (2.0 at 34° from c, 1.7 at 29° from a and 1.5 along b). The plasmon is given for light polarised in the direction in which the crystal conducts best. That polarisation's ε₁ first rises through zero at 0.67 eV, but with an ε₂ of 55 that is too damped to count as a plasmon. The lowest zero that is sharp, or has little loss, is the plasmon at 16.45 eV.", "For light polarised in the direction in which the crystal conducts best, the ε₂ of the transitions between bands is already over 1 at 0.3 eV, the lowest energy that is looked at, so no onset is given. A clear window, in which it stays under 1 just above the plasmon, is looked for only where the plasmon lies under 5 eV.", "At 633 nm, depending on the polarisation, the reflectance runs from 56 to 58%, a contrast of 3 points by the unrounded values.", "The absorption of a small sphere of it in water has no strong, clear peak between 0.5 and 5 eV, but rises to 56 μm² per μm³ by 5 eV. The sphere's plasmon needs ε₁ near −3.5 and a small ε₂.", "From 1.12 eV to 1.89 eV, ε₁ is negative for one polarisation and positive for another, and that is the widest of several such stretches. But to count as hyperbolic it has to be larger in size than ε₂ in both, and no such range is 0.05 eV wide. Within that stretch it comes nearest at 1.69 eV, where ε is −3.9 + 29i along c and 3.3 + 25i perpendicular to the bc plane."]}, "run_times": {"this_property": ["r²SCAN single point with independent-particle optics (14 atoms, 240 k-points, 120-point k-mesh for the optics, 245 bands, k·p interpolation between the k-points): 50 s on 16 vCPUs (AMD EPYC)."]}}